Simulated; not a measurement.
{"formula": "C8H18BrNO2SZn", "space_group": "P-1", "property": "spin–orbit splittings at the band edges", "method": {"name": "r²SCAN with spin–orbit coupling", "program": "dft", "known_error": "In our tests on 11 semiconductors with no atom heavier than tellurium, r²SCAN's split-off energies were typically 5% under the measured ones (in Carrier and Wei, arXiv:cond-mat/0403409), while its gaps are usually too narrow, and its spin splittings have had only one test against measurement (Sakano et al., arXiv:1205.3005)."}, "notes": ["The bands, and so the gap, were made self-consistent with spin–orbit coupling, with no atom moved.", "The crystal has an inversion, which with time reversal keeps every level twofold, so no band's spins are split.", "Coordinates of k are in the reciprocal axes of the conventional cell.", "The remaining notes are on the crystal's structure and ground state.", "In a crystal of molecules, the gap in r²SCAN+rVV10 was typically 35 to 45% narrower than by G₀W₀ in our tests."], "structure": {"cell": {"a": 7.856, "b": 9.577, "c": 9.791, "alpha": 104.14, "beta": 97.7, "gamma": 106.46}, "sites": [["N", "2i", 0.1247, 0.3337, 0.1977], ["H", "2i", 0.0344, 0.895, 0.8582], ["H", "2i", 0.0564, 0.1663, 0.0024], ["H", "2i", 0.1596, 0.6878, 0.0139], ["H", "2i", 0.177, 0.0598, 0.3544], ["H", "2i", 0.2055, 0.4241, 0.0367], ["H", "2i", 0.2504, 0.7483, 0.8734], ["H", "2i", 0.2423, 0.4863, 0.5506], ["H", "2i", 0.2763, 0.8833, 0.0424], ["H", "2i", 0.2581, 0.2332, 0.4988], ["H", "2i", 0.306, 0.5454, 0.2121], ["H", "2i", 0.3714, 0.5431, 0.4242], ["H", "2i", 0.3881, 0.2543, 0.071], ["H", "2i", 0.4176, 0.1416, 0.4353], ["H", "2i", 0.4013, 0.2482, 0.7648], ["H", "2i", 0.4252, 0.0839, 0.8099], ["H", "2i", 0.4454, 0.8438, 0.3107], ["H", "2i", 0.4908, 0.3735, 0.2493], ["H", "2i", 0.4657, 0.5574, 0.8981], ["Zn", "2i", 0.126, 0.6728, 0.4599], ["C", "2i", 0.0078, 0.8027, 0.9078], ["C", "2i", 0.1088, 0.3695, 0.3357], ["C", "2i", 0.1847, 0.7784, 0.9623], ["C", "2i", 0.2354, 0.505, 0.4446], ["C", "2i", 0.2665, 0.4274, 0.1451], ["C", "2i", 0.2802, 0.1258, 0.4528], ["C", "2i", 0.4294, 0.3714, 0.1416], ["C", "2i", 0.4275, 0.1411, 0.7263], ["O", "2i", 0.0255, 0.719, 0.6335], ["O", "2i", 0.311, 0.8831, 0.5211], ["S", "2i", 0.2445, 0.0182, 0.578], ["Br", "2i", 0.0709, 0.3167, 0.7452]], "relaxed_in": "r²SCAN+rVV10", "starting_structure": "a measured one from the Crystallography Open Database"}, "values": {"r²SCAN_gap_without_the_coupling_eV": 4.65, "r²SCAN_gap_with_the_coupling_eV": 4.64, "valence_top_at": "Γ", "conduction_bottom_at": "near k = (−0.29, 0.02, 0.17)", "valence_spin_splitting_meV": 0, "valence_spin_splitting_coefficient_α_eV_Å": 0, "conduction_spin_splitting_meV": 0, "conduction_spin_splitting_coefficient_α_eV_Å": 0}, "ground_state": {"method": "r²SCAN+rVV10", "program": "dft", "energy_above_hull_meV_per_atom": 166, "magnetic_order": "none"}, "notes_on_the_results": {"notes": ["Without the coupling, neither edge is a threefold level that lies clear of the other bands, so no split-off energy is given."]}, "run_times": {"this_property": ["r²SCAN single point, 2 runs (64 atoms): 15 s (18 k-points) and 37 s (80 k-points) on 16 vCPUs (Intel Xeon).", "r²SCAN single point with band energies, 3 runs (64 atoms, 18 k-points): from 19 s (bands at 79 k-points) to 48 s (bands at 45 k-points) on 16 vCPUs, summing to 91 s.", "r²SCAN+SOC single point with band energies (64 atoms, 18 k-points, with a search for the band edges over many further k-points): 20 s on 16 vCPUs (AMD EPYC).", "Together these used 43 vCPU-minutes."]}}